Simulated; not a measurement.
{"molecule": "BeS", "what": "The cross section and rate for the ionisation of beryllium monosulfide by electrons, with its polarisability, in the gas", "formula": "BeS", "about": "Each species is calculated as one molecule in vacuum, in its lowest form found. Molecules are chosen to fill series, and some have never been made.", "series": ["The ions of MS, in the gas"], "method": {"structure": "The lowest form found of the neutral, a singlet, from starts that the learned potential OrbMol-v2 proposed. It was relaxed in ωB97X-D3(BJ), in PySCF.", "cross_section": "The binary-encounter-Bethe (BEB) model of Kim and Rudd (Phys. Rev. A 50, 3954), a formula with no fitted constant, on the binding and kinetic energies of Hartree–Fock orbitals from PySCF 2.15.1. Those are in def2-TZVP. The level with the largest share (96%) of the orbital that ωB97X-D3(BJ)'s ion lacks is moved to ωB97M-V's vertical ionisation energy, as is any that lies above that, and the others keep Hartree–Fock's energies, which are often too deep. The rates depend strongly on those levels, so they're rougher than the peak. It's the total over all the ions that a collision gives, but leaves out excitation followed by autoionisation. Orbitals of like energies are listed together. Atoms beyond Ne have that basis uncontracted, and SBKJC core potentials, after Huo and Kim (Chem. Phys. Lett. 319, 576). Ionisation from those cores is left out.", "on_G₀W₀'s_levels": "The same sum, on ωB97X-D3(BJ)'s orbitals in that basis, with their binding energies from PySCF's G₀W₀ (density-fitted, by analytic continuation), and with no level moved. Each estimates a band of the photoelectron spectrum, without spin–orbit coupling, though beyond about 20 eV a real band often breaks up into satellites. Levels that DFT puts deeper than 40 eV only keep DFT's energies, and are marked so. A level's make-up is Löwdin's, in the free atoms' orbitals.", "dipole_and_polarisability": "ωB97M-V without its VV10 term, in PySCF, with all electrons in x2c-TZVPPall and diffuse functions. The polarisability is the electronic part alone, from the dipole in small static fields."}, "checks_against_measurements": ["On 13 measured peak cross sections of main-group molecules (etchants, CO2 and halides of Si, Ga, Ge and Sn), BEB on Hartree–Fock's levels is off by a mean of 1.54 Å² (20.6%), and it misses the limits that were set beforehand (20% in values, 50% in their differences, and 85% of those with the right sign). Its mean signed error is -9.8%, and its largest is 3.71 Å². Its differences between related molecules are 38% off, and 10 of the 11 that are clearly not zero have the right sign. On those 13, BEB on G₀W₀'s levels is off by 22.7%, and misses the limits too. On 7 more (alcohols, oxides of nitrogen and C2H2), which are too few to judge, the two are off by 12.5% and 20.6%, or 16.1% and 19.5% with a rough value for SiMe4.", "The rates, and the cross sections away from the peak, aren't checked.", "On 240 measured photoelectron bands up to 20 eV, of 50 small closed-shell molecules with no metal (matched in order), G₀W₀ is off by a mean of 0.24 eV (1.6%) and at most 1.0 eV, which passes the limit of 3% that was set beforehand. On 58 measured first bands of closed shells, many with heavy atoms, G₀W₀ is off by a mean of 0.15 eV (1.3%) and at most 0.5 eV, which passes the limit of 3% that was set beforehand. Radicals' aren't checked.", "On 16 measured polarisabilities (of hydrides, halides, three metallocenes and OsO4), ωB97M-V is off by a mean of 0.31 Å³ (3.6%), which passes the limit of 6% that was set beforehand, as do its trends. It had no case like this one, so this counts as unchecked."], "vertical_ionisation_energy_eV": {"ωB97M-V": 9.13, "PBE0-D3(BJ)": 9.17, "r²SCAN-D4": 9.19, "B2GP-PLYP-D3(BJ)": 9.18, "CCSD(T)": 9.27}, "Hartree–Fock_orbitals_[binding_eV,kinetic_eV,electrons]": [[9.1, 15.8, 4, "moved to the ionisation energy"], [11.3, 20.9, 2], [23.4, 13.0, 2], [129.8, 184.2, 2]], "BEB_cross_section_Å²": {"10 eV": 0.419, "12 eV": 1.47, "15 eV": 3.03, "20 eV": 4.8, "30 eV": 6.55, "50 eV": 7.32, "70 eV": 7.04, "100 eV": 6.33, "200 eV": 4.51, "500 eV": 2.44, "1000 eV": 1.43}, "its_peak": {"eV": 50, "Å²": 7.32}, "BEB_rate_coefficient_for_Maxwellian_electrons_m³_per_s": {"kT = 2 eV": {"value": 6.4e-16, "with_the_methods'_highest_and_lowest_ionisation_energies": [5.9e-16, 6.4e-16]}, "kT = 3 eV": {"value": 4e-15, "with_the_methods'_highest_and_lowest_ionisation_energies": [3.7e-15, 4e-15]}, "kT = 5 eV": {"value": 1.9e-14, "with_the_methods'_highest_and_lowest_ionisation_energies": [1.8e-14, 1.9e-14]}, "kT = 10 eV": {"value": 7.4e-14, "with_the_methods'_highest_and_lowest_ionisation_energies": [7.2e-14, 7.4e-14]}}, "on_G₀W₀'s_levels": {"G₀W₀_levels_[binding_eV,kinetic_eV,electrons,make-up]": [[9.2, 16.1, 4, "91% S 3p"], [11.0, 21.5, 2, "77% S 3p"], [19.9, 13.2, 2, "87% S 3s"], [114.9, 183.8, 2, "99% Be 1s", "DFT's"]], "BEB_cross_section_Å²": {"10 eV": 0.39, "12 eV": 1.46, "15 eV": 3.03, "20 eV": 4.8, "30 eV": 6.72, "50 eV": 7.52, "70 eV": 7.24, "100 eV": 6.51, "200 eV": 4.64, "500 eV": 2.51, "1000 eV": 1.48}, "its_peak": {"eV": 50, "Å²": 7.52}, "BEB_rate_coefficient_for_Maxwellian_electrons_m³_per_s": {"kT = 2 eV": 6.3e-16, "kT = 3 eV": 4e-15, "kT = 5 eV": 1.9e-14, "kT = 10 eV": 7.5e-14}, "agreement": "Its first level, at 9.17 eV, is within 1% of ωB97M-V's vertical ionisation energy without its spin–orbit shift. Its peak is 3% above that on Hartree–Fock's levels, and its rate at kT = 3 eV is within 1% of theirs."}, "in_ωB97M-V": {"dipole_moment_D": 5.63, "mean_polarisability_Å³": 7.46}, "atoms_in_ωB97X-D3(BJ)_Å": "Be 0.000 0.000 0.000; S -1.098 -1.328 -0.202", "run_times": ["ωB97X-D3(BJ) relaxations of a neutral species, with its vibrations, and its single points in four functionals and with spin–orbit coupling, and its ions at that structure, its Hartree–Fock orbitals and its dipole in small fields, in PySCF (2 atoms): 41 s on 4 vCPUs (AMD EPYC).", "ωB97X-D3(BJ) single points of a neutral and its cation, with the neutral's Hartree–Fock orbitals and G0W0 levels, in PySCF (2 atoms): 10 s on 4 vCPUs (AMD EPYC)."]}